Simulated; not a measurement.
{"fragment": "Co(CH3NC(CH3)NCH2)(Me-amd)", "formula": "CoC8H17N4", "abbreviations": {"Me-amd": "N,N'-dimethylacetamidinate, C4H9N2"}, "face": "CoSi(100)", "about": "Part of a network of reactions for the thermal atomic layer deposition of CoSi on itself. The slab was cut from the crystal at rev-vdW-DF2's lattice (a = 4.419 Å), and is 7.5 Å thick, with its lowest 50% of atoms held and Co and Si outermost. In rev-vdW-DF2 it had the lowest surface energy, by only 1 to 3%, of 29 endings of 6 low-index faces that aren't polar, each in its smallest cell, at chemical potentials midway between those of the film's equilibria with its two neighbouring solids. In rev-vdW-DF2's tests of this slab with Cl, CO and an adatom, a finer k-mesh than the energies' moved an energy of adsorption by up to 0.008 eV (0.5%), a wider cell (where the site was the same) by 0.005 eV (0.3%), and more held layers by 0.01 eV (0.7%), where the percentages are of those energies' mean size. The clean slab has no moment in rev-vdW-DF2, but r²SCAN+rVV10 has a magnetic state that is 20 meV an atom lower, which isn't used.", "method": "Plane-wave PAW DFT. rev-vdW-DF2 made the structures and vibrations, from starts that learned potentials proposed, and r²SCAN+rVV10, optB88-vdW and RPBE are single points on those structures. optB88-vdW is close kin to rev-vdW-DF2, so their agreement shows little, and RPBE has no dispersion, so it binds large fragments too weakly. A star marks what is adsorbed. Each fragment is alone in its cell on a clean face, where a film that grows is crowded and rough. Energies are electronic, with no zero-point energy unless they say so. The slab is Co64Si64, with its lowest 64 atoms held, in a cell of 1.56 nm² by 25 Å, with a dipole correction. Its k-mesh is 2×2 shifted for structures and 2×2 shifted for energies, which are extrapolated from a Gaussian smearing of 0.2 eV. Each energy had a search for lower electronic states. rev-vdW-DF2's also tested for a magnet, and the other methods have spin only where it found one. Free molecules and solids were relaxed in rev-vdW-DF2 too, in cells and meshes of their own, and each method has one cutoff for them and the slab. Atoms count as bonded within 1.22 times the sum of their covalent radii plus 0.1 Å, and hollows of different stacking aren't told apart. Wavenumbers are with the slab held still, so by the reduced mass the stretch of a bond to one of its atoms is too low, by up to about half where that atom is much the lighter.", "search": "The learned potential PET-MAD relaxed 112 starts, which were made by docking it at random sites. It then tried 96 changes to the lowest. Another learned potential relaxed 144 more starts. DFT relaxed 5 of the proposed structures. Its state came from none of those searches' starts, but from a second search or a saddle's descent.", "known_errors": ["Against 9 binding energies of H, O and small molecules on Ru, Rh and Ir, derived from measurements, the mean absolute error was 0.33 eV (29% of the mean size) in rev-vdW-DF2, 0.49 (43%) in r²SCAN+rVV10, 0.33 (29%) in optB88-vdW and 0.29 (25%) in RPBE. In rev-vdW-DF2, all of them were too strong. RPBE's error is mostly that of NH₃ and two alkanes, which it binds too weakly or not at all. In rev-vdW-DF2, 7 differences between them of over 0.2 eV (0.61 on average) were 25% off, and 100% had the right sign. So rev-vdW-DF2 missed our pass mark (0.2 eV and 25%, with differences under 50% off and 85% right in sign). Trends between faces are barely tested. No measured case had a halogen, a precursor or a large ligand, or was on Mo or a compound.", "In all 26 whole reactions that were checked against tabulated enthalpies (of metal halides, carbonyls and RuO₄), all four methods put the way from the gaseous precursor to the film too far uphill, by a mean 1.6 to 1.9 eV a molecule (47% to 57% of the mean size). Their spread doesn't show this error, and how it's shared among the steps is unknown.", "A random 75 early fragments were searched again, about three times as hard and from another seed. In rev-vdW-DF2 that found a state over 0.1 eV lower (3% of a mean formation energy) in 6 of them, by at most 0.8 eV. The larger ones among them had had about 50 to 65 starts on PET-MAD, where later ones have 112."], "first_starts_that_became_something_else_on_PET-MAD": {"Co(CH3NC(CH3)(NCH3)CH2NC(CH3)NCH3)*": 1}, "formation_energy_eV": {"reaction": "Co(solid) + 8 CH4(g) + 4 NH3(g) → Co(CH3NC(CH3)NCH2)(Me-amd)* + 13.5 H2(g)", "rev-vdW-DF2": 6.17, "r²SCAN+rVV10": 7.26, "optB88-vdW": 5.96, "RPBE": 10.48, "range": "4.52 eV, 61% of their mean size (1.30 eV without RPBE)", "signs": "agree"}, "in_rev-vdW-DF2": {"bonded": "Co to 3 Co and 2 Si; C to 1 Co; N to 1 Si (×2); N to 1 Co (×2)", "bonds_to_the_slab_Å": {"Co1–Si(s)": [2.18, 2.27], "Co1–Co(s)": [2.45, 2.64, 2.73], "C2–Co(s)": [2.0], "N5–Si(s)": [1.8], "N11–Co(s)": [1.96], "N20–Co(s)": [1.94], "N26–Si(s)": [1.87]}, "own_bonds_Å": {"Co1–C2": 2.27, "Co1–H3": 1.73, "C2–H3": 1.17, "C2–N5": 1.48, "N5–C6": 1.36, "C6–C7": 1.51, "C6–N11": 1.32, "N11–C12": 1.46, "Co1–N20": 1.97, "C16–N20": 1.47, "N20–C21": 1.38, "C21–C22": 1.51, "C21–N26": 1.35, "N26–C27": 1.46}, "bader_charge_e": -1.75, "bader_charges_e": {"Co1": 0.02, "C2": 0.04, "N5": -1.38, "C6": 1.01, "C7": 0.02, "N11": -1.1, "C12": 0.32, "C16": 0.31, "N20": -1.05, "C21": 0.85, "C22": 0.03, "N26": -1.35, "C27": 0.32}, "work_function_eV": {"clean": 4.79, "with_it": 3.44}, "d_band_centre_of_the_bonded_atoms_when_clean_eV": -1.12, "largest_move_of_a_slab_atom_Å": 0.25, "poses_and_their_eV_above_it_on_the_structures_mesh": [["Co to 3 Co and 2 Si; C to 1 Co; N to 1 Si (×2); N to 1 Co (×2)", 0.0], ["Co to 2 Co and 2 Si; C to 1 Co; N to 1 Co (×2); N to 1 Si", 0.39], ["Co to 2 Co and 2 Si; C to 1 Co; N to 1 Co and 1 Si; N to 1 Co; N to 1 Si", 0.4], ["Co to 2 Co and 2 Si; C to 1 Co; N to 1 Si (×2); N to 1 Co", 0.43]], "structure_Å": "Co1 0.00 0.00 1.16; C2 -1.50 -1.53 1.92; H3 -0.93 -0.66 2.46; H4 -1.34 -2.36 2.62; N5 -2.91 -1.10 1.85; C6 -3.34 -0.04 2.59; C7 -2.96 0.00 4.05; H8 -2.34 0.87 4.29; H9 -3.87 0.06 4.68; H10 -2.42 -0.92 4.32; N11 -4.04 0.91 2.00; C12 -4.62 1.97 2.83; H13 -4.72 2.88 2.22; H14 -3.99 2.21 3.70; H15 -5.62 1.69 3.18; C16 1.70 1.88 2.77; H17 2.69 1.98 3.25; H18 1.54 2.75 2.12; H19 0.92 1.88 3.55; N20 1.68 0.67 1.93; C21 1.83 -0.54 2.56; C22 1.44 -0.71 4.01; H23 1.00 -1.70 4.18; H24 2.33 -0.63 4.66; H25 0.72 0.04 4.32; N26 2.52 -1.52 1.94; C27 2.69 -2.81 2.62; H28 1.75 -3.38 2.65; H29 3.08 -2.68 3.64; H30 3.42 -3.40 2.05; Co(s) -1.75 0.30 -0.91; Si(s) 0.42 -0.70 -0.86; Si(s) -0.27 1.96 0.04; Co(s) 2.02 0.81 0.02; Co(s) -1.03 -2.19 0.09; Si(s) -3.26 -1.17 0.08; Co(s) -4.31 0.93 0.06; Si(s) 3.04 -1.29 0.17"}, "doubts": ["Some of these results are doubtful; see the notes after them."], "notes_on_the_results": {"doubts": ["In DFT 1 of its 5 starts didn't stay whole, and the lowest of those became Co(CH3NC(CH3)NCH2)* + Me-amd*, so this minimum may be a high and short-lived one, whose energy is no guide to how strongly the face binds it."]}, "run_times": ["a search for a fragment's poses with the learned potential PET-MAD (158 atoms): 2,921 s on 16 vCPUs (Intel Xeon).", "relaxations with a learned potential, and not DFT (158 atoms): 42 s on one shared H100.", "rev-vdW-DF2 relaxation of a slab, 6 runs (128 to 158 atoms): 64 to 1,482 s each on 16 vCPUs (AMD EPYC, Intel Xeon).", "rev-vdW-DF2 single point on a slab, with a search for lower electronic states, 3 runs (128 to 158 atoms): 55 to 3,329 s each on 16 vCPUs (AMD EPYC, Intel Xeon).", "r²SCAN+rVV10 single point on a slab, with a search for lower electronic states, 2 runs (128 to 158 atoms): 196 to 370 s each on 16 vCPUs (AMD EPYC, Intel Xeon).", "optB88-vdW single point on a slab, with a search for lower electronic states, 2 runs (128 to 158 atoms): 55 to 63 s each on 16 vCPUs (AMD EPYC).", "RPBE single point on a slab, with a search for lower electronic states, 2 runs (128 to 158 atoms): 44 to 48 s each on 16 vCPUs (AMD EPYC).", "rev-vdW-DF2 force constants of an adsorbate by finite differences in the DFT code, 5 runs (158 atoms): 1,014 to 4,147 s each on 16 vCPUs (AMD EPYC, Intel Xeon)."]}